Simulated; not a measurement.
{"formula": "Fe2WSi", "space_group": "P4/mmm", "property": "orbital make-up of the electronic states", "method": {"name": "r²SCAN, with Löwdin's projections of the states", "program": "our DFT code", "known_error": "In our tests on 61 crystals, our DFT code and VASP agreed within 0.05 eV on a centre and 1 point on a share nine times in ten, but another choice of orbitals often changes a share by 10 to 60% of itself, and typically moves a centre by 0.1 eV, or by 0.3 for an early metal's d and 0.7 for a metal's p."}, "notes": ["Our DFT code projects the states on free atoms' orbitals, made orthogonal by Löwdin's method, and our own script averages over energy, so counts and shares are approximate.", "A shell's centre is the mean energy of the middle 80% of its filled states, over all its element's atoms, and its marks are the means around their 10% and 90% points. Its count includes its share of the bonds, so a formally empty shell has one too.", "Energies are from the Fermi level, and states are counted down to −12 eV, or −17 for W 5d and Si 3p. A shell may have gaps between its marks, so its centre is a mean and needn't be a level. Weight in a distant band can pull a mark far out, and the centre too.", "Densities of states are of both spins, and are converged to about 5%, except beside narrow peaks and in dips. Those at the Fermi level are averaged over about 0.1 eV, so beside a steep edge they take in its tail.", "The rest of the states lies in shells that aren't named, such as most elements' outer s, or in no orbital, as between the atoms. Most metals' empty p shells aren't projected on, so their neighbours' counts and shares take in part of that weight.", "These states are calculated without spin–orbit coupling, which would split W 5d.", "The remaining notes are on the crystal's structure and ground state.", "r²SCAN puts the magnetic metals Cr, Fe and Co too low in energy beside many of their compounds, so one that has been made can seem unstable, most of all where that element is among its competing phases.", "r²SCAN can give a metal moments that are too large, or that the real one lacks, and can choose the wrong order."], "values": {"filled_shells": {"Fe 3d": {"electrons_per_atom": 6.9, "centre_eV": -2.63, "lower_mark_eV": -5.0, "upper_mark_eV": -0.9}, "W 5d": {"electrons_per_atom": 5.1, "centre_eV": -3.02, "lower_mark_eV": -5.5, "upper_mark_eV": -0.9}, "Si 3p": {"electrons_per_atom": 3.0, "centre_eV": -5.02, "lower_mark_eV": -8.7, "upper_mark_eV": -1.8}}, "states_at_the_fermi_level_per_eV_per_atom": 0.25, "mean_states_per_eV_per_atom_in_ranges_from_the_fermi_level": {"−1.5 to 0 eV": 0.94, "−0.3 to 0 eV": 0.29, "0 to 0.3 eV": 0.28, "0 to 1.5 eV": 0.59}, "shares_at_the_fermi_level_percent": {"Fe 3d": 58, "W 5d": 24, "Si 3p": 7, "the rest": 11}, "states_at_the_fermi_level_per_eV_per_atom_of_its_element": {"Fe 3d": 0.29, "W 5d": 0.24, "Si 3p": 0.068}}, "structure": {"cell": {"a": 2.904, "c": 5.847}, "sites": [["Fe", "2g", 0, 0, 0.2719], ["W", "1c", 0.5, 0.5, 0], ["Si", "1d", 0.5, 0.5, 0.5]], "relaxed_in": "r²SCAN", "starting_structure": "a calculated one from the Alexandria database"}, "ground_state": {"method": "r²SCAN", "program": "our DFT code", "energy_above_hull_meV_per_atom": 163, "magnetic_order": "antiferromagnetic"}, "notes_on_the_results": {"notes": ["Within 1.5 eV of the Fermi level the density of states, per eV and atom and averaged over about 0.1 eV, is highest (1.85) at −1.40 eV. It stays above half of that from −1.98 to −0.83 eV, which reaches beyond those 1.5 eV. Within 1.5 eV of the Fermi level it is lowest (0.25) at the Fermi level."]}, "run_times": {"this_property": ["Our DFT code, r²SCAN single point with density of states (8 atoms, 9×9×9 k-mesh, 17×17×17 k-mesh for the density of states, spin-polarised): 26 s on 16 vCPUs (AMD EPYC)."]}}